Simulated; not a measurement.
{"fragment": "SiH3CH3", "formula": "SiCH6", "covered_by": "CO*, 9 in the cell, or 7.8 a nm²", "face": "NiSi₂(111)", "about": "Part of a network of reactions for the thermal atomic layer deposition of NiSi2 on itself. The slab was cut from the crystal at rev-vdW-DF2's lattice (a = 5.437 Å), and is 10.9 Å thick, with its lowest 50% of atoms held and Si outermost. In rev-vdW-DF2 it had the lowest surface energy of 18 endings of 9 low-index faces that aren't polar, each in its smallest cell, at chemical potentials midway between those of the film's equilibria with its two neighbouring solids. In rev-vdW-DF2's tests of this slab with Cl, CO and an adatom, a finer k-mesh than the energies' moved an energy of adsorption by up to 0.02 eV (2.5%), a wider cell (where the site was the same) by 0.009 eV (1.1%), and more held layers by 0.01 eV (1.2%), where the percentages are of those energies' mean size.", "method": "Plane-wave PAW DFT in our DFT code. rev-vdW-DF2 made the structures and vibrations, from starts that learned potentials proposed, and r²SCAN+rVV10, optB88-vdW and RPBE are single points on those structures. optB88-vdW is close kin to rev-vdW-DF2, so their agreement shows little. RPBE has no dispersion, so it binds large fragments too weakly, to the slab and to each other. A star marks what is adsorbed. Energies are electronic, with no zero-point energy unless they say so. PET-MAD ran with D3 dispersion. The slab is Ni36Si72, with its lowest 54 atoms held, in a cell of 1.15 nm² by 30 Å, with a dipole correction. Its k-mesh is 2×2 shifted for structures and 3×3 shifted for energies, which are extrapolated from a Gaussian smearing of 0.2 eV. Each energy had a search for lower electronic states. rev-vdW-DF2's also tested for a magnet, and the other methods have spin only where it found one. In a bond or a structure the slab's atoms are marked (s) and the layer's (l), and z is from the slab's highest atom under the layer alone. Atoms count as bonded within 1.22 times the sum of their covalent radii plus 0.1 Å, and hollows of different stacking aren't told apart. Wavenumbers are with the slab held still, so by the reduced mass the stretch of a bond to one of its atoms is too low, by up to about half where that atom is much the lighter. The layer is held still too, so the stretch of a heavy atom's bond to one of its light atoms can be several times too low. The layer's copies are spectators, and whatever the equation names is added to them. Every structure has that same count, which stay whole on the slab but are arranged anew, and its energy is taken against the layer alone, as its own search arranged it, which needn't be the lowest way. What is added can squeeze the spectators into the rest of a small cell, which can cost more than on a wide face at this coverage. Only a metal atom that is added, bare or in a complex, may bond to spectators, and not if one of its ligands is their like. Any other bond to one counts as another species, and so as another step. Whether such a layer would form, or last at a process's temperature, isn't tested here.", "the_layer_alone_in_rev-vdW-DF2": {"copies_by_their_bonds": {"C to 1 Si": 5, "C to 1 Ni and 1 Si": 4}}, "known_errors": ["Against 9 binding energies of H, O and small molecules on Ru, Rh and Ir, derived from measurements, the mean absolute error was 0.33 eV (29% of the mean size) in rev-vdW-DF2, 0.49 (43%) in r²SCAN+rVV10, 0.33 (29%) in optB88-vdW and 0.29 (25%) in RPBE. In rev-vdW-DF2, all of them were too strong. RPBE's error is mostly that of NH₃ and two alkanes, which it binds too weakly or not at all. In rev-vdW-DF2, 7 differences between them of over 0.2 eV (0.61 on average) were 25% off, and 100% had the right sign. So rev-vdW-DF2 missed our pass mark (0.2 eV and 25%, with differences under 50% off and 85% right in sign). Trends between faces are barely tested. No measured case had a halogen, a precursor or a large ligand, or was on Mo or a compound.", "That check is of clean faces. Among spectators only two values were checked, water's binding among O on Ru and CO's barrier to burning among O on Rh (with 0.44 of a layer, against the measured 0.5), and the mean absolute error was 0.18 eV (20% of the mean size) in rev-vdW-DF2, 0.33 (37%) in r²SCAN+rVV10, 0.18 (21%) in optB88-vdW and 0.27 (30%) in RPBE. These are too few for a pass.", "A lower arrangement may exist. A fragment that is no step's reactant has seldom had such a start.", "Of 161 random states and tops on covered faces, a search twice as long from another seed found one lower by over 0.1 eV for 29 (18%), by 1.12 eV at most, and only a higher one for 25. It found one for 1 of the 2 that had none.", "In 14 random cases with no spin in the narrower cells, VASP's r²SCAN+rVV10 gave the saddles' heights over their two ends within 0.008 eV of this program's on average (1.0% of their mean size), and 0.04 eV at worst."], "search": "The learned potential PET-MAD relaxed 112 starts, and then 64 changes to the lowest. The starts brought the free molecule down onto the layer or into a hole in it, or took its poses from the clean face, so a lower form may lie behind a barrier. Some were set aside, as two spectators came within bonding distance (30 starts). Another learned potential relaxed the lowest again. DFT relaxed 6 of the proposed structures. The given state is from one that was taken from the path of a step.", "reaction": "SiH3CH3(g) → SiH3CH3*", "its_energy_eV": {"covered": {"rev-vdW-DF2": -0.39, "r²SCAN+rVV10": -0.38, "optB88-vdW": -0.52, "RPBE": 0.37, "range": "0.89 eV, 214% of their mean size (0.14 eV without RPBE)", "signs": "differ, but only by RPBE's"}, "clean": {"rev-vdW-DF2": -0.28, "r²SCAN+rVV10": -0.28, "optB88-vdW": -0.35, "RPBE": 0.14}}, "rise_from_the_clean_face_eV": {"rev-vdW-DF2": -0.12, "r²SCAN+rVV10": -0.11, "optB88-vdW": -0.18, "RPBE": 0.23, "range": "0.41 eV, 256% of their mean size (0.07 eV without RPBE)", "signs": "differ, but only by RPBE's"}, "in_rev-vdW-DF2": {"bonded": "it lies clear of the slab", "bonded_on_the_clean_face": "no bond to the slab", "bonds_to_the_slab_Å": "none, and the nearest contact is 2.89 Å", "own_bonds_Å": {"C1–H2": 1.1, "C1–H3": 1.1, "C1–H4": 1.1, "C1–Si5": 1.88, "Si5–H6": 1.5, "Si5–H7": 1.5, "Si5–H8": 1.49}, "bader_charge_e": 0.02, "bader_charges_e": {"C1": -0.72, "H2": 0.03, "H3": 0.04, "H4": -0.01, "Si5": 2.66, "H6": -0.66, "H7": -0.66, "H8": -0.65}, "work_function_eV": {"the_layer_alone": 5.31, "with_it": 5.19}, "wavenumbers_cm-1": "44 50 64 93 107 139 223 503 522 685 842 856 901 912 916 1239 1401 1404 2107 2127 2161 2939 3008 3036", "to_the_nearest_spectators_Å": ["H3–O(l) 2.63", "H7–O(l) 2.99", "H6–O(l) 3.05"], "structure_Å": "C1 0.00 0.00 3.26; H2 0.17 -0.85 3.94; H3 -0.91 0.52 3.58; H4 -0.17 -0.41 2.25; Si5 1.47 1.16 3.27; H6 2.72 0.44 2.86; H7 1.28 2.28 2.29; H8 1.69 1.75 4.62; O(l) -2.84 1.34 1.99; O(l) 2.09 5.14 1.97; O(l) 5.76 0.37 2.61"}, "doubts": ["Some of these results are doubtful; see the notes after them."], "notes_on_the_results": {"doubts": ["In rev-vdW-DF2 3 of 6 starts of SiH3CH3* didn't stay as they were. The lowest of those bonded to a spectator, or changed or pushed off one, 0.57 eV below the given state, which may be short-lived.", "The layer itself may not last. In rev-vdW-DF2 a structure of it in which two copies came within bonding distance lay 0.56 eV lower, and was set aside."]}, "run_times": ["a search for a fragment's layers with the learned potential PET-MAD (144 atoms): 4,482 s on 16 vCPUs (AMD EPYC).", "anneals by molecular dynamics, and relaxations with a learned potential, and not DFT (126 atoms): 130 s on one shared H100.", "relaxations with a learned potential, and not DFT, 2 runs (126 to 134 atoms): 2 s each on one shared H100.", "rev-vdW-DF2 relaxation of a slab in our DFT code, 10 runs (126 to 134 atoms): 168 to 776 s each on 16 vCPUs (AMD EPYC, Intel Xeon).", "rev-vdW-DF2 single point on a slab in our DFT code, with a search for lower electronic states, 4 runs (126 to 134 atoms): 54 to 514 s each on 16 vCPUs (AMD EPYC, Intel Xeon).", "a search for a fragment's poses with the learned potential PET-MAD (116 atoms): 370 s on 16 vCPUs (AMD EPYC).", "a search for a fragment's poses among spectators with the learned potential PET-MAD (134 atoms): 921 s on 16 vCPUs (AMD EPYC).", "r²SCAN+rVV10 single point on a slab in our DFT code, with a search for lower electronic states, 2 runs (126 to 134 atoms): 183 to 383 s each on 16 vCPUs (AMD EPYC, Intel Xeon).", "optB88-vdW single point on a slab in our DFT code, with a search for lower electronic states, 2 runs (126 to 134 atoms): 77 to 225 s each on 16 vCPUs (AMD EPYC, Intel Xeon).", "RPBE single point on a slab in our DFT code, with a search for lower electronic states, 2 runs (126 to 134 atoms): 95 to 144 s each on 16 vCPUs (AMD EPYC, Intel Xeon).", "rev-vdW-DF2 force constants of an adsorbate by finite differences in our DFT code, 2 runs (134 atoms): 415 to 2,046 s each on 16 vCPUs (AMD EPYC, Intel Xeon)."]}